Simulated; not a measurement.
{"formula": "SrCaTi2O6", "space_group": "Cmcm", "property": "band gap", "method": {"name": "HSE06, without phonons or spin–orbit coupling, but for the values that name the coupling", "program": "dft", "known_error": "In our tests on 25 oxides of early transition metals to which it gave 2 to 4 eV, HSE06 missed the measured gap, mostly an edge of absorption, by 0.4 eV on average, and was usually too wide."}, "notes": ["HSE06's band edges were sought on its k-mesh, at points where the ground state's bands lie at or near their edges, and where its own levels pointed to a narrower gap. So a place that symmetry doesn't fix is usually taken from those bands, and is only rough.", "Coordinates of k are in the reciprocal axes of the conventional cell."], "structure": {"cell": {"a": 7.717, "b": 7.737, "c": 7.742}, "sites": [["Sr", "4c", 0, 0.0093, 0.25], ["Ca", "4c", 0, 0.5115, 0.25], ["Ti", "8d", 0.25, 0.25, 0], ["O", "8e", 0.2229, 0, 0], ["O", "8f", 0, 0.2815, 0.0389], ["O", "8g", 0.2105, 0.7424, 0.25]], "relaxed_in": "r²SCAN", "starting_structure": "a calculated one from the Materials Project"}, "values": {"band_gap_eV": 3.58, "gap_type": "indirect, but nearly direct", "valence_top_at": "near k = (0.33, 0, 0)", "conduction_bottom_at": "Γ", "least_direct_gap_eV": 3.59, "least_direct_gap_at": "near k = (0.25, 0, 0)", "band_gap_with_spin_orbit_eV": 3.57}, "ground_state": {"method": "r²SCAN", "program": "dft", "energy_above_hull_meV_per_atom": 15, "band_gap_eV": 2.49, "magnetic_order": "none"}, "notes_on_the_results": {"notes": ["At their nearest, the two edges' k-points lie 0.27 Å⁻¹ apart.", "The gap with spin–orbit coupling is HSE06's, less the 0.01 eV that the coupling takes from the gap in r²SCAN on this structure."]}, "run_times": {"this_property": ["HSE06 single point with band energies (20 atoms, 45 k-points, bands at 8 k-points): 26 s on 16 vCPUs (AMD EPYC).", "r²SCAN+SOC single point with band energies (20 atoms, 36 k-points, with a search for the band edges over many further k-points): 15 s on 16 vCPUs (AMD EPYC).", "Together these used 11 vCPU-minutes.", "Of these, the runs added for a study of the band edges with spin–orbit coupling (methods run: r²SCAN+SOC) used 4.0 vCPU-minutes.", "A calculation may also rest on runs that weren't added for it."]}}